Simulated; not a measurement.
{"material": "amorphous Ti₀.₆Ca₀.₄O₁.₆ on monolayer WSe₂", "family": "amorphous insulators on monolayer channels", "design": {"channel": "WSe2", "host": "Ti", "guest": "Ca", "share": 0.4, "nitrogen": 0}, "what": "one periodic stack of amorphous Ti₀.₆Ca₀.₄O₁.₆ and monolayer WSe₂, with two interfaces", "formula": "Ca20Ti30W12H8O84Se24", "method": "A stack is periodic, with one perfect trigonal prismatic sheet of 12 formula units between the two faces of a film of the insulator. The film was melted and quenched alone by the learned potential PET-MAD, with every mass set to 25 u, and four hydrogens on each face, which extra anions balance (two H₂O in an oxide). Restraints kept it within 21 Å, the anions apart, and each hydrogen on an anion near its face. That potential, with D3's dispersion, laid the sheet on the film and set the stack's height. Then r²SCAN+rVV10 relaxed its atoms for up to about eight steps at Γ, and r²SCAN at one other k-point lined up the sheet and the film's middle by the potentials at their atoms. The insulator's edges are medians over 6 cells of the glass alone, which PET-MAD quenched and r²SCAN relaxed. They are from PBE0 with 1/ε∞ of exact exchange, in one snapshot of PET-MAD's zero-point and 300 K vibrations. The sheet is cut from the 2H crystal, as r²SCAN+rVV10 relaxes that. Its edges are the free sheet's in HSE06, each moved as spin–orbit coupling moves r²SCAN's. The code is our DFT code, but for the crystal, the spin–orbit shifts and the glass's ε∞, which are VASP's.", "check_against_measurements": {"summary": "This method failed its check, against 20 barriers for holes by photoemission on MoS₂ and WS₂ of one or more layers. A change of insulator was 1.31 eV off (root mean square), where 0.5 was allowed and predicting no change gives 1.28. The values were 1.0 eV off, and the worst, one each of TiO₂ and ZnO, 2.5 eV. Three changes of channel on silica were 0.95 eV off, against 0.57. Six conduction edges by internal photoemission were from 0.4 eV too low to 1.4 eV too high. These figures are from before hydrogen was tethered to the anions in the melt. The channel's gap, which the barrier for electrons subtracts, is unchecked, as are the density, the permittivity and the bonds.", "properties": {}}, "caveats": ["The barriers rest on the dipoles of the film's faces, which the potential and the assumed amount of hydrogen set, and the standard errors leave that out. The potential feels no long-range field, and nothing keeps a film unpolarised. So a stack's barriers are for the film's middle, between faces whose own can differ by 2 eV. An insulator that is grown on a sheet may meet it quite differently, and its screening of the sheet's gap isn't included.", "A stack has a gap if r²SCAN gives it over 0.3 eV at its one k-point. The others are averaged in, and the mean is unsound if they are the majority.", "By our own rule, a cell is partly crystallised if its cations' strongest Bragg peak is over half a perfect crystal's. Glassy ones have 0.15 to 0.4 of it, and some lie between.", "The hybrid's gaps of these glasses can miss those of real films by about 2 eV either way. Silica's is 9.9 eV against a measured 8.9 (Afanas'ev and Stesmans, 2000).", "The quick quench leaves defects in some films, such as molecules of water, or silicon with under four anions."], "this_stack": {"electron_barrier_ev": 0.888, "hole_barrier_ev": 2.837, "r2scan_gap_at_one_k_point_ev": 1.789}, "mean_of_all_stacks": {"electron_barrier_ev": 1.178, "hole_barrier_ev": 2.547, "percent_with_a_gap": 100.0}, "partly_crystallised": false, "strongest_bragg_peak_of_the_cations": 0.213, "closest_pair_across_without_hydrogen": {"atoms": "Se–O", "angstrom": 2.84}, "hydrogens_on_no_anion": 0, "quench_ps": 15.3, "structure_from_learned_potential": {"lattice_angstrom": [[11.424, 0.0, 0.0], [-5.712, 9.894, 0.0], [0.0, 0.0, 25.145]], "sites_fractional": [["W", 0.1574, 0.6706, 0.0575], ["Se", 0.8253, 0.3388, 0.9916], ["Se", 0.826, 0.3382, 0.1243], ["W", 0.3262, 0.0074, 0.0574], ["Se", 0.9893, 0.6693, 0.9927], ["Se", 0.9922, 0.6719, 0.124], ["W", 0.1591, 0.1727, 0.0579], ["Se", 0.8274, 0.8404, 0.9912], ["Se", 0.8251, 0.8385, 0.1234], ["W", 0.3258, 0.506, 0.0569], ["Se", 0.9927, 0.1724, 0.9915], ["Se", 0.9922, 0.1726, 0.1239], ["W", 0.4935, 0.8389, 0.0565], ["Se", 0.1585, 0.5055, 0.991], ["Se", 0.1595, 0.5055, 0.1233], ["W", 0.4933, 0.3388, 0.0575], ["Se", 0.1592, 0.0069, 0.9922], ["Se", 0.1593, 0.0059, 0.1239], ["W", 0.6594, 0.6725, 0.0566], ["Se", 0.3261, 0.3386, 0.9915], ["Se", 0.3266, 0.3402, 0.1233], ["W", 0.8259, 0.006, 0.0576], ["Se", 0.4926, 0.6721, 0.9904], ["Se", 0.493, 0.6723, 0.1224], ["W", 0.6596, 0.1722, 0.0578], ["Se", 0.3246, 0.8387, 0.9914], ["Se", 0.3258, 0.8395, 0.1219], ["W", 0.8242, 0.5036, 0.0584], ["Se", 0.4936, 0.1721, 0.9915], ["Se", 0.4927, 0.1725, 0.1238], ["W", 0.9926, 0.8392, 0.0578], ["Se", 0.6598, 0.505, 0.9911], ["Se", 0.6582, 0.5063, 0.1236], ["W", 0.992, 0.3388, 0.0575], ["Se", 0.6602, 0.0065, 0.991], ["Se", 0.6583, 0.0042, 0.1235], ["O", 0.482, 0.3326, 0.358], ["Ca", 0.9735, 0.9587, 0.5131], ["O", 0.4702, 0.2348, 0.4612], ["O", 0.5204, 0.4358, 0.6585], ["O", 0.5953, 0.9152, 0.7561], ["Ti", 0.6772, 0.105, 0.7709], ["O", 0.8851, 0.5823, 0.5104], ["O", 0.4662, 0.6621, 0.7201], ["Ti", 0.5343, 0.7695, 0.8155], ["O", 0.5784, 0.9567, 0.4409], ["Ti", 0.0045, 0.3031, 0.8151], ["O", 0.1002, 0.1937, 0.3087], ["O", 0.7798, 0.7169, 0.8799], ["Ti", 0.3736, 0.4015, 0.5999], ["O", 0.5567, 0.6506, 0.5116], ["Ca", 0.493, 0.9649, 0.6265], ["Ti", 0.577, 0.8959, 0.3705], ["Ti", 0.7331, 0.2873, 0.6467], ["O", 0.6364, 0.4504, 0.8018], ["O", 0.9989, 0.9075, 0.8088], ["O", 0.0516, 0.629, 0.4193], ["O", 0.9574, 0.3585, 0.8737], ["O", 0.3516, 0.9626, 0.422], ["O", 0.6567, 0.5815, 0.4325], ["Ti", 0.4262, 0.1642, 0.3958], ["O", 0.7744, 0.9099, 0.5625], ["O", 0.1304, 0.0453, 0.711], ["O", 0.0822, 0.8328, 0.9002], ["O", 0.2737, 0.5471, 0.3286], ["O", 0.7404, 0.4223, 0.7022], ["Ti", 0.5001, 0.6368, 0.442], ["Ti", 0.3371, 0.6185, 0.6686], ["Ca", 0.2813, 0.6319, 0.5461], ["O", 0.0694, 0.5733, 0.5851], ["O", 0.5118, 0.0732, 0.8061], ["Ti", 0.0643, 0.7979, 0.8283], ["O", 0.247, 0.1075, 0.3853], ["O", 0.2059, 0.0733, 0.5242], ["Ti", 0.522, 0.2119, 0.5376], ["O", 0.4363, 0.0235, 0.5283], ["Ca", 0.8615, 0.4057, 0.4617], ["O", 0.5083, 0.8401, 0.5463], ["O", 0.3716, 0.7025, 0.4541], ["Ti", 0.0698, 0.0806, 0.371], ["O", 0.1765, 0.452, 0.8074], ["O", 0.8356, 0.9516, 0.6931], ["O", 0.076, 0.6241, 0.8488], ["Ti", 0.713, 0.6478, 0.821], ["Ca", 0.4785, 0.473, 0.7463], ["Ca", 0.1809, 0.5201, 0.4114], ["Ti", 0.0396, 0.7179, 0.4781], ["O", 0.7708, 0.4575, 0.6041], ["O", 0.2252, 0.7911, 0.5059], ["Ca", 0.7128, 0.0679, 0.5116], ["Ca", 0.1736, 0.778, 0.6738], ["O", 0.0027, 0.8302, 0.4445], ["Ti", 0.5296, 0.2545, 0.8111], ["O", 0.5232, 0.601, 0.8246], ["O", 0.1483, 0.7653, 0.765], ["O", 0.9258, 0.3525, 0.6529], ["O", 0.1862, 0.5944, 0.7138], ["O", 0.0128, 0.9234, 0.3385], ["Ti", 0.8044, 0.0093, 0.6244], ["O", 0.375, 0.474, 0.4262], ["Ca", 0.9415, 0.5631, 0.3352], ["Ca", 0.305, 0.3698, 0.3436], ["O", 0.3278, 0.7439, 0.6314], ["O", 0.3526, 0.7527, 0.8084], ["Ti", 0.7003, 0.5544, 0.651], ["Ca", 0.7679, 0.2131, 0.3519], ["Ca", 0.1649, 0.8648, 0.3691], ["O", 0.532, 0.12, 0.3484], ["Ti", 0.4067, 0.8873, 0.4706], ["Ti", 0.654, 0.4766, 0.3766], ["O", 0.7145, 0.2876, 0.8006], ["O", 0.993, 0.1256, 0.6213], ["O", 0.27, 0.2498, 0.6431], ["Ti", 0.3488, 0.9113, 0.7815], ["O", 0.6189, 0.8554, 0.6439], ["O", 0.6123, 0.8691, 0.8685], ["Ti", 0.5932, 0.7544, 0.5733], ["O", 0.4084, 0.2417, 0.7621], ["O", 0.7557, 0.3989, 0.386], ["Ca", 0.0364, 0.3296, 0.5736], ["Ti", 0.2283, 0.9418, 0.5505], ["O", 0.7241, 0.806, 0.7866], ["O", 0.4235, 0.8495, 0.3306], ["Ti", 0.1685, 0.6108, 0.7958], ["Ca", 0.6676, 0.5305, 0.5202], ["O", 0.2509, 0.9609, 0.8233], ["O", 0.9528, 0.1468, 0.517], ["Ca", 0.3796, 0.1481, 0.6772], ["O", 0.9429, 0.6879, 0.6549], ["O", 0.1376, 0.2673, 0.4092], ["Ca", 0.2938, 0.282, 0.4816], ["O", 0.0399, 0.8068, 0.5545], ["O", 0.8219, 0.1996, 0.4354], ["Ti", 0.6616, 0.8135, 0.713], ["O", 0.2002, 0.4333, 0.6525], ["O", 0.7199, 0.0018, 0.3361], ["O", 0.9645, 0.4317, 0.764], ["Ti", 0.9834, 0.2205, 0.4521], ["O", 0.8362, 0.1356, 0.7998], ["O", 0.7024, 0.6681, 0.7062], ["Ti", 0.1063, 0.1681, 0.6779], ["O", 0.5928, 0.7463, 0.3838], ["Ca", 0.9336, 0.8253, 0.7227], ["O", 0.4398, 0.2506, 0.8724], ["O", 0.7455, 0.125, 0.6051], ["O", 0.4366, 0.5955, 0.6084], ["Ca", 0.1912, 0.1121, 0.8027], ["O", 0.9373, 0.0259, 0.4221], ["O", 0.763, 0.6052, 0.332], ["O", 0.6863, 0.2711, 0.5183], ["O", 0.2573, 0.3943, 0.5499], ["O", 0.98, 0.3899, 0.3407], ["O", 0.3713, 0.9549, 0.7131], ["O", 0.1473, 0.7132, 0.3053], ["O", 0.2777, 0.9679, 0.6177], ["O", 0.4675, 0.348, 0.5525], ["O", 0.0641, 0.259, 0.7314], ["O", 0.6799, 0.1636, 0.7032], ["O", 0.7028, 0.654, 0.5951], ["O", 0.8767, 0.6424, 0.7883], ["Ti", 0.0595, 0.4087, 0.7008], ["Ca", 0.8441, 0.9543, 0.8536], ["O", 0.3443, 0.6896, 0.2276], ["O", 0.0521, 0.398, 0.4813], ["Ti", 0.2937, 0.6954, 0.2964], ["O", 0.5587, 0.2002, 0.6153], ["O", 0.0609, 0.1829, 0.8519], ["Ti", 0.9448, 0.6187, 0.5883], ["Ca", 0.8162, 0.7964, 0.3834], ["Ti", 0.8067, 0.4586, 0.7689], ["H", 0.0463, 0.3811, 0.3202], ["H", 0.3581, 0.7603, 0.2031], ["H", 0.4809, 0.0295, 0.3329], ["H", 0.0746, 0.1409, 0.2766], ["H", 0.9966, 0.4576, 0.8756], ["H", 0.1543, 0.8202, 0.9135], ["H", 0.0981, 0.2241, 0.8859], ["H", 0.4646, 0.3339, 0.8909]]}, "structure_after_r2scan": {"lattice_angstrom": [[11.424, 0.0, 0.0], [-5.712, 9.894, 0.0], [0.0, 0.0, 25.145]], "sites_fractional": [["W", 0.1134, 0.6819, 0.0583], ["Se", 0.7817, 0.3499, 0.992], ["Se", 0.7827, 0.3501, 0.1251], ["W", 0.2814, 0.0182, 0.0586], ["Se", 0.946, 0.6811, 0.9922], ["Se", 0.9483, 0.6833, 0.1251], ["W", 0.1155, 0.1836, 0.0588], ["Se", 0.7843, 0.8526, 0.9914], ["Se", 0.7819, 0.8496, 0.1242], ["W", 0.2827, 0.5181, 0.058], ["Se", 0.9493, 0.1839, 0.9921], ["Se", 0.9487, 0.184, 0.1249], ["W", 0.4514, 0.8502, 0.0582], ["Se", 0.1152, 0.5173, 0.9915], ["Se", 0.1156, 0.5166, 0.1247], ["W", 0.4492, 0.351, 0.0585], ["Se", 0.1154, 0.0182, 0.992], ["Se", 0.1148, 0.0168, 0.1252], ["W", 0.6161, 0.6837, 0.057], ["Se", 0.2816, 0.3501, 0.9919], ["Se", 0.2826, 0.3516, 0.1247], ["W", 0.7822, 0.0174, 0.0584], ["Se", 0.4492, 0.6839, 0.9908], ["Se", 0.4515, 0.6833, 0.1239], ["W", 0.616, 0.183, 0.0589], ["Se", 0.2835, 0.8505, 0.9934], ["Se", 0.2823, 0.8504, 0.1236], ["W", 0.7813, 0.5161, 0.0588], ["Se", 0.4493, 0.1834, 0.9928], ["Se", 0.4489, 0.1843, 0.125], ["W", 0.9495, 0.8502, 0.0582], ["Se", 0.6158, 0.516, 0.9913], ["Se", 0.6151, 0.5181, 0.1246], ["W", 0.9492, 0.3508, 0.0582], ["Se", 0.6164, 0.0177, 0.9917], ["Se", 0.6158, 0.0162, 0.1253], ["O", 0.5012, 0.3347, 0.3564], ["Ca", 0.9857, 0.9566, 0.5127], ["O", 0.4906, 0.2363, 0.4597], ["O", 0.5302, 0.4324, 0.658], ["O", 0.6049, 0.9103, 0.7556], ["Ti", 0.6849, 0.101, 0.7709], ["O", 0.8919, 0.5773, 0.5114], ["O", 0.4755, 0.655, 0.7183], ["Ti", 0.546, 0.7687, 0.8162], ["O", 0.593, 0.9523, 0.4401], ["Ti", 0.0102, 0.3001, 0.8175], ["O", 0.1218, 0.2049, 0.307], ["O", 0.7887, 0.7184, 0.8812], ["Ti", 0.385, 0.3962, 0.5985], ["O", 0.5687, 0.6483, 0.5103], ["Ca", 0.5032, 0.9583, 0.625], ["Ti", 0.5999, 0.8969, 0.3695], ["Ti", 0.7431, 0.2835, 0.6466], ["O", 0.6453, 0.4462, 0.8023], ["O", 0.0097, 0.9056, 0.8086], ["O", 0.0555, 0.6162, 0.4219], ["O", 0.9577, 0.3549, 0.8747], ["O", 0.371, 0.9653, 0.4198], ["O", 0.6731, 0.5801, 0.4318], ["Ti", 0.4455, 0.1675, 0.3944], ["O", 0.7849, 0.9053, 0.5616], ["O", 0.1426, 0.0426, 0.7112], ["O", 0.085, 0.8322, 0.9007], ["O", 0.3015, 0.5564, 0.3284], ["O", 0.7505, 0.4195, 0.7026], ["Ti", 0.5131, 0.6351, 0.4407], ["Ti", 0.3447, 0.6111, 0.6675], ["Ca", 0.2915, 0.626, 0.5443], ["O", 0.0801, 0.5724, 0.5846], ["O", 0.5192, 0.0678, 0.8053], ["Ti", 0.0722, 0.7934, 0.8291], ["O", 0.2645, 0.1166, 0.3871], ["O", 0.2185, 0.0682, 0.5216], ["Ti", 0.5364, 0.2077, 0.5377], ["O", 0.4481, 0.0198, 0.5266], ["Ca", 0.874, 0.4028, 0.4628], ["O", 0.5182, 0.8353, 0.5455], ["O", 0.384, 0.6992, 0.4521], ["Ti", 0.0888, 0.0912, 0.3702], ["O", 0.1812, 0.4486, 0.8101], ["O", 0.8428, 0.9443, 0.693], ["O", 0.0866, 0.6237, 0.85], ["Ti", 0.7209, 0.6442, 0.823], ["Ca", 0.4901, 0.4692, 0.7464], ["Ca", 0.1919, 0.5163, 0.4093], ["Ti", 0.0469, 0.7116, 0.4786], ["O", 0.7802, 0.453, 0.6049], ["O", 0.2372, 0.7888, 0.5031], ["Ca", 0.7268, 0.0636, 0.5114], ["Ca", 0.1839, 0.7723, 0.6731], ["O", 0.0108, 0.8238, 0.4436], ["Ti", 0.5372, 0.2505, 0.8102], ["O", 0.5327, 0.5994, 0.8245], ["O", 0.1547, 0.7588, 0.7643], ["O", 0.9339, 0.3474, 0.6523], ["O", 0.1974, 0.5879, 0.7144], ["O", 0.0326, 0.9341, 0.3378], ["Ti", 0.8144, 0.0024, 0.6243], ["O", 0.3919, 0.4707, 0.4251], ["Ca", 0.9596, 0.5617, 0.335], ["Ca", 0.3269, 0.3761, 0.3413], ["O", 0.3373, 0.7377, 0.6304], ["O", 0.3625, 0.7489, 0.8077], ["Ti", 0.7093, 0.5498, 0.651], ["Ca", 0.7855, 0.2132, 0.351], ["Ca", 0.1748, 0.8721, 0.3742], ["O", 0.5519, 0.1232, 0.347], ["Ti", 0.4209, 0.8852, 0.4691], ["Ti", 0.6736, 0.4788, 0.3757], ["O", 0.7214, 0.2827, 0.8003], ["O", 0.0032, 0.12, 0.6221], ["O", 0.2809, 0.2465, 0.6424], ["Ti", 0.3567, 0.9052, 0.7811], ["O", 0.6287, 0.8486, 0.6429], ["O", 0.6249, 0.8699, 0.8687], ["Ti", 0.6034, 0.7492, 0.5729], ["O", 0.4222, 0.2367, 0.7592], ["O", 0.7722, 0.3979, 0.3857], ["Ca", 0.0487, 0.3242, 0.5739], ["Ti", 0.2406, 0.937, 0.5486], ["O", 0.7336, 0.8016, 0.787], ["O", 0.4597, 0.8581, 0.3234], ["Ti", 0.1767, 0.6077, 0.7965], ["Ca", 0.6761, 0.5261, 0.5187], ["O", 0.2577, 0.9511, 0.8243], ["O", 0.9645, 0.144, 0.5173], ["Ca", 0.3872, 0.14, 0.6761], ["O", 0.9543, 0.6869, 0.6546], ["O", 0.1517, 0.2759, 0.4071], ["Ca", 0.309, 0.2778, 0.4794], ["O", 0.0519, 0.803, 0.5532], ["O", 0.8372, 0.1987, 0.4353], ["Ti", 0.6695, 0.8074, 0.7131], ["O", 0.2054, 0.4284, 0.6503], ["O", 0.7524, 0.0035, 0.3405], ["O", 0.9729, 0.4283, 0.7639], ["Ti", 0.9988, 0.2212, 0.4526], ["O", 0.8454, 0.1335, 0.7993], ["O", 0.7121, 0.6629, 0.7069], ["Ti", 0.1189, 0.1657, 0.6783], ["O", 0.6094, 0.7441, 0.3827], ["Ca", 0.9435, 0.8224, 0.7237], ["O", 0.419, 0.2374, 0.8639], ["O", 0.7546, 0.1178, 0.6059], ["O", 0.445, 0.5895, 0.6065], ["Ca", 0.2055, 0.1097, 0.8054], ["O", 0.9612, 0.0314, 0.4233], ["O", 0.7861, 0.6093, 0.3323], ["O", 0.7013, 0.264, 0.5195], ["O", 0.2687, 0.3875, 0.5483], ["O", 0.9987, 0.3892, 0.3392], ["O", 0.3799, 0.9487, 0.7124], ["O", 0.1719, 0.7202, 0.3172], ["O", 0.289, 0.9618, 0.6161], ["O", 0.4791, 0.3426, 0.5516], ["O", 0.0779, 0.2586, 0.7312], ["O", 0.6862, 0.1606, 0.7034], ["O", 0.7121, 0.6489, 0.5945], ["O", 0.8845, 0.6393, 0.79], ["Ti", 0.068, 0.404, 0.7008], ["Ca", 0.8556, 0.9506, 0.8546], ["O", 0.3129, 0.6857, 0.2249], ["O", 0.0669, 0.3973, 0.4822], ["Ti", 0.3124, 0.7021, 0.2975], ["O", 0.5672, 0.1943, 0.6145], ["O", 0.0696, 0.1801, 0.8527], ["Ti", 0.954, 0.6154, 0.5885], ["Ca", 0.8344, 0.8027, 0.3804], ["Ti", 0.8156, 0.4554, 0.7695], ["H", 0.0563, 0.3673, 0.3185], ["H", 0.2899, 0.7414, 0.2033], ["H", 0.5022, 0.032, 0.3318], ["H", 0.0994, 0.1543, 0.2743], ["H", 0.0017, 0.4541, 0.8787], ["H", 0.1643, 0.8347, 0.9156], ["H", 0.1181, 0.2266, 0.8846], ["H", 0.4386, 0.2553, 0.9013]]}, "definitions": "The barrier for holes is the channel's valence edge less the insulator's, and that for electrons is the insulator's conduction edge less the channel's. By our own rule, the glass's valence edge passes over one filled level for every 20 anions, which in oxides usually puts it 0.2 to 0.7 eV under the highest, and with nitrogen can put it further. Its conduction edge passes over up to as many empty levels that are spread over fewer than ten atoms.", "run_times": ["r²SCAN and HSE06 on the channel in our DFT code, 2 runs (3 to 12 atoms): 24 to 45 s each on 16 vCPUs (AMD EPYC, Intel Xeon).", "melt, quench and vibrations of the glass with PET-MAD, 6 runs (104 atoms): 1,650 to 1,858 s each on 4 vCPUs (AMD EPYC).", "r²SCAN relaxation of the glass in our DFT code, 6 runs (104 atoms): 216 to 1,390 s each on 16 vCPUs (AMD EPYC, Intel Xeon).", "levels of the glass in our DFT code, once with HSE06 and twice with dielectric-dependent PBE0, 6 runs (104 atoms): 281 to 527 s each on 16 vCPUs (AMD EPYC, Intel Xeon).", "melt and quench of the film with PET-MAD, 16 runs (142 atoms): 1,912 to 2,545 s each on 4 vCPUs (AMD EPYC).", "relaxation of the sheet on the film with PET-MAD and D3, 16 runs (178 atoms): 501 to 804 s each on 4 vCPUs (AMD EPYC).", "r²SCAN+rVV10 relaxation of the stack in our DFT code, 16 runs (178 atoms): 92 to 715 s each on 16 vCPUs (AMD EPYC, Intel Xeon)."]}